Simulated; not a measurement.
{"material": "Hf0.5Zr0.5O2 with Zn on 3.12% of the cation sites and compensating vacancies on 1.56% of the O sites, as a (001) film at 0% biaxial strain", "series": ["Hf0.5Zr0.5O2 with 1 X on cation sites and 1 anion vacancy, in a cell of 32 formula units, as a (001) film at 0% strain: the element X changes", "Hf0.5Zr0.5O2 with 1 Zn on cation sites and 1 anion vacancy, in a cell of 32 formula units, as a (001) film: the strain changes"], "method": "Plane-wave PAW DFT in our DFT code, with static nuclei, in a neutral periodic cell of 32 formula units, Zr16Hf15ZnO63. Structures were searched with the learned potential PET-MAD, which also proposed the steps, and relaxed on r²SCAN+rVV10's forces at the k-point (¼, ¼, ¼). Values in r²SCAN, PBEsol and LDA are each relaxed again in that functional, on its own lattice, and HSE06's are single points on the r²SCAN+rVV10 structures. Energies, gaps and charges are taken on four k-points that include Γ, after a search for lower electronic states, which also tries spin in the main method, and in the others if the gap is narrow. A gap is between the last filled and the first empty level there, a defect's included. The smooth cutoff is centred at 570 eV, or 510 eV in HSE06. The film is a bulk cell with no surfaces, whose plane is held at this strain from the same composition's stress-free polar phase (positive is tensile). It can stretch and shear out of that plane. The polar phase's long axis is a, its polar and spacer layers alternate along b, and its polar axis is c. Space groups are those of the pure oxides. Each phase was tested for a plateau by relaxing its atoms further, towards 0.001 eV/Å, and then its cell if they moved, and any fall of over 0.5 meV per formula unit was kept. The cations are in one fixed quasi-random arrangement. Coordinations are Hoppe's effective ones, with their weighted bond lengths. PET-MAD tried each compensating vacancy or guest anion on each site in turn, separately in each stress-free phase. The search for the tetragonal phase leans against forms in which Hf and Zr lose their eighth bond, and of two searches for a sevenfold phase, one that keeps it whole is preferred to one that half collapses. Each rival phase is clamped to the same plane, in the lowest of the orientations that fit it best. The polar phase has the film's named orientation, and is listed again in its own lowest one, which is the fair match for its rivals. Lattices are in the first one's axes. The orientations that are tried follow the pure phase's shape and symmetry, so with dopants or vacancies an untried one can lie lower. The other methods keep the main one's orientations, which needn't be their lowest, as the functionals differ in how far they favour a denser one. A phase that wasn't found may last in an orientation that fits less well. Two cells' levels are lined up by the mean electrostatic potential at their O atoms. There is no vibrational, surface or interface energy.", "known_errors": ["The checks against measurements give mean differences, for r²SCAN+rVV10 unless another method is named. Our marks were set beforehand. A value's is in brackets, and changes between compositions or stresses have to be within 50% of their size, with 80% going the right way.", "The polar phase's lattice constants, against measured ones of HfO2 with Ce, Y or Zr and of ZrO2: 0.6% off on 16 values (mark 1%). This met our marks.", "The HSE06 gap, against a film of Hf0.5Zr0.5O2: 6% too high on 1 value (mark 10%). This met our marks.", "The tetragonal phase's energy over the monoclinic's at 0 K, against the heats of that change in hot HfO2 and ZrO2: 28% too high on 2 values (mark 30%); the change is 98% off. This missed our marks.", "Whether the dopants with which one lab found a high remanent polarisation (Y, La, Sr, Ba, Nd, Sm and Er) favour polar over monoclinic HfO2, at 6.25%, more than those with a low one (Al, Ga, In, Mg, Co and Ni): 42 of 42 pairs go the right way. This met our marks. The order within either group wasn't tested.", "Which way HfO2's phases move with more Y, Sr, Ba, Mg or Ce, against experiment: 5 of 6 go the right way. This met our marks. The wrong one is Mg's.", "Other dopants weren't checked, nor the effects of vacancies or strain.", "VASP's r²SCAN+rVV10 differs by 6% on 23 energies (of 36 meV per formula unit on average).", "In undoped crystals, on 33 energies (of 47 meV per formula unit on average), the differences from the RPA are 6% for r²SCAN+rVV10, 33% for r²SCAN, 13% for PBEsol, 35% for LDA and 50% for HSE06.", "A doped cell's stress-free phases are searched twice, the second time harder. So a lower form may remain.", "Another quasi-random arrangement of the dopants changed 84 energies between phases by 24% on average, and 28 meV per formula unit at most."], "energy_over_the_polar_phase_meV_per_formula_unit": {"monoclinic (P2₁/c)": {"r²SCAN+rVV10": -32.4, "r²SCAN": -45.7, "PBEsol": -48.1, "LDA": -37.1, "HSE06": -54.5, "methods_agree_on_the_sign": "yes"}, "antipolar orthorhombic (Pbca)": {"r²SCAN+rVV10": -10.8, "r²SCAN": -6.8, "PBEsol": -8.1, "LDA": -10.0, "HSE06": -5.4, "methods_agree_on_the_sign": "yes"}, "tetragonal (P4₂/nmc)": {"r²SCAN+rVV10": 38.8, "r²SCAN": 39.3, "PBEsol": 36.9, "LDA": 29.3, "HSE06": 38.6, "methods_agree_on_the_sign": "yes"}, "best-oriented polar": {"r²SCAN+rVV10": 0.0, "r²SCAN": 0.0, "PBEsol": 0.0, "LDA": 0.0, "HSE06": 0.0, "methods_agree_on_the_sign": "too close to tell"}}, "lowest_of_these": {"r²SCAN+rVV10": "monoclinic", "r²SCAN": "monoclinic", "PBEsol": "monoclinic", "LDA": "monoclinic", "HSE06": "monoclinic"}, "changes": {"from": "Hf0.5Zr0.5O2 with Zn on 3.12% of the cation sites and compensating vacancies on 1.56% of the O sites, stress-free", "the monoclinic (P2₁/c) phase's energy over that of the polar phase in the film's named orientation, in meV per formula unit": {"r²SCAN+rVV10": 5.5, "r²SCAN": 8.3, "PBEsol": 6.4, "LDA": 5.2, "HSE06": 11.0, "methods_agree_on_the_sign": "yes"}, "the antipolar orthorhombic (Pbca) phase's energy over that of the polar phase in the film's named orientation, in meV per formula unit": {"r²SCAN+rVV10": 1.4, "r²SCAN": 1.6, "PBEsol": 1.2, "LDA": 1.1, "HSE06": 0.5, "methods_agree_on_the_sign": "too close to tell"}, "the tetragonal (P4₂/nmc) phase's energy over that of the polar phase in the film's named orientation, in meV per formula unit": {"r²SCAN+rVV10": 4.9, "r²SCAN": 3.0, "PBEsol": 5.3, "LDA": 9.7, "HSE06": 3.9, "methods_agree_on_the_sign": "yes"}, "the polar phase's gap, in eV": {"r²SCAN+rVV10": 0.0, "r²SCAN": 0.0, "PBEsol": 0.0, "LDA": 0.0, "HSE06": 0.0, "methods_agree_on_the_sign": "too close to tell"}, "the polar phase's last filled and first empty levels, in eV": {"HSE06": [0.0, 0.0]}}, "phases": {"polar orthorhombic (Pca2₁)": {"search": "PET-MAD relaxed 17 starts, of which 17 kept this phase, and r²SCAN+rVV10 refined 1.", "r²SCAN+rVV10": {"a_b_c_A": [5.243, 5.038, 5.076], "volume_per_cation_site_A3": 33.52, "by_element": {"Zn": {"coordination": 5.0, "bond_A": 2.086, "bader_charge_e": 1.37}, "Hf": {"coordination": 6.7, "bond_A": 2.127, "bader_charge_e": 2.73}, "Zr": {"coordination": 6.7, "bond_A": 2.143, "bader_charge_e": 2.69}, "O": {"coordination": 3.4, "bond_A": 2.133, "bader_charge_e": -1.35}}, "mean_anion_shifts_from_fluorite_A": {"tetragonal_along_a": 0.345, "polar_along_c": 0.271, "antipolar_along_c": 0.274}, "mean_stress_in_the_plane_GPa": 0.0, "rms_shift_from_the_pure_phase_A": 0.09}, "r²SCAN": {"a_b_c_A": [5.26, 5.049, 5.09]}, "PBEsol": {"a_b_c_A": [5.236, 5.033, 5.069]}, "LDA": {"a_b_c_A": [5.19, 4.995, 5.027]}, "gap_eV": {"r²SCAN+rVV10": 3.95, "r²SCAN": 4.02, "PBEsol": 3.55, "LDA": 3.52, "HSE06": 5.14}, "lowest_sites_found": [{"what": "anion vacancy", "bonded_sites": ["Hf", "Zn", "Zr"], "nearest_dopant_A": 2.0}]}, "monoclinic (P2₁/c)": {"search": "PET-MAD relaxed 20 starts, of which 20 kept this phase, and r²SCAN+rVV10 refined 3.", "r²SCAN+rVV10": {"a_b_c_A": [5.243, 5.038, 5.269], "angles_deg": [98.7, 89.9, 90.0], "volume_per_cation_site_A3": 34.39, "by_element": {"Zn": {"coordination": 5.5, "bond_A": 2.12, "bader_charge_e": 1.37}, "Hf": {"coordination": 6.7, "bond_A": 2.123, "bader_charge_e": 2.72}, "Zr": {"coordination": 6.6, "bond_A": 2.135, "bader_charge_e": 2.68}, "O": {"coordination": 3.4, "bond_A": 2.129, "bader_charge_e": -1.35}}, "mean_stress_in_the_plane_GPa": -0.8}, "r²SCAN": {"a_b_c_A": [5.26, 5.049, 5.298], "angles_deg": [98.9, 89.9, 90.0]}, "PBEsol": {"a_b_c_A": [5.236, 5.033, 5.279], "angles_deg": [99.0, 89.9, 90.0]}, "LDA": {"a_b_c_A": [5.19, 4.995, 5.227], "angles_deg": [99.0, 89.9, 90.0]}, "gap_eV": {"r²SCAN+rVV10": 4.26, "r²SCAN": 4.3, "PBEsol": 3.73, "LDA": 3.72, "HSE06": 5.41}, "last_filled_and_first_empty_levels'_shifts_from_the_polar_phase_eV": {"HSE06": [-0.12, 0.15]}, "lowest_sites_found": [{"what": "anion vacancy", "bonded_sites": ["Hf", "Zn", "Zr"], "nearest_dopant_A": 2.1}]}, "antipolar orthorhombic (Pbca)": {"search": "PET-MAD relaxed 18 starts, of which 18 kept this phase, and r²SCAN+rVV10 refined 2.", "r²SCAN+rVV10": {"a_b_c_A": [5.243, 5.038, 5.064], "angles_deg": [90.0, 89.8, 90.0], "volume_per_cation_site_A3": 33.45, "by_element": {"Zn": {"coordination": 5.9, "bond_A": 2.146, "bader_charge_e": 1.38}, "Hf": {"coordination": 6.7, "bond_A": 2.13, "bader_charge_e": 2.73}, "Zr": {"coordination": 6.8, "bond_A": 2.151, "bader_charge_e": 2.69}, "O": {"coordination": 3.4, "bond_A": 2.14, "bader_charge_e": -1.35}}, "mean_stress_in_the_plane_GPa": 1.7}, "r²SCAN": {"a_b_c_A": [5.26, 5.049, 5.078], "angles_deg": [90.0, 89.8, 90.0]}, "PBEsol": {"a_b_c_A": [5.236, 5.033, 5.057], "angles_deg": [90.0, 89.8, 90.0]}, "LDA": {"a_b_c_A": [5.19, 4.995, 5.015], "angles_deg": [90.0, 89.8, 90.0]}, "gap_eV": {"r²SCAN+rVV10": 4.11, "r²SCAN": 4.19, "PBEsol": 3.67, "LDA": 3.63, "HSE06": 5.3}, "last_filled_and_first_empty_levels'_shifts_from_the_polar_phase_eV": {"HSE06": [-0.1, 0.05]}, "lowest_sites_found": [{"what": "anion vacancy", "bonded_sites": ["Hf", "Hf", "Zn"], "nearest_dopant_A": 2.0}]}, "tetragonal (P4₂/nmc)": {"search": "PET-MAD relaxed 17 starts, of which 17 kept this phase, and r²SCAN+rVV10 refined 1.", "r²SCAN+rVV10": {"a_b_c_A": [5.243, 5.038, 5.07], "angles_deg": [89.7, 90.3, 90.0], "volume_per_cation_site_A3": 33.48, "by_element": {"Zn": {"coordination": 3.6, "bond_A": 1.962, "bader_charge_e": 1.35}, "Hf": {"coordination": 6.3, "bond_A": 2.124, "bader_charge_e": 2.73}, "Zr": {"coordination": 6.5, "bond_A": 2.146, "bader_charge_e": 2.69}, "O": {"coordination": 3.2, "bond_A": 2.131, "bader_charge_e": -1.36}}, "mean_stress_in_the_plane_GPa": 0.5, "rms_shift_from_the_pure_phase_A": 0.15, "share_of_Hf_and_Zr_with_eight_bonds_of_those_that_vacancies_allow": 0.92}, "r²SCAN": {"a_b_c_A": [5.26, 5.049, 5.091], "angles_deg": [88.6, 89.8, 90.0]}, "PBEsol": {"a_b_c_A": [5.236, 5.033, 5.062], "angles_deg": [89.7, 90.3, 90.0]}, "LDA": {"a_b_c_A": [5.19, 4.995, 5.014], "angles_deg": [90.1, 90.3, 90.0]}, "gap_eV": {"r²SCAN+rVV10": 4.51, "r²SCAN": 4.5, "PBEsol": 4.06, "LDA": 4.06, "HSE06": 5.66}, "last_filled_and_first_empty_levels'_shifts_from_the_polar_phase_eV": {"HSE06": [-0.18, 0.34]}, "lowest_sites_found": [{"what": "anion vacancy", "bonded_sites": ["Hf", "Hf", "Zn", "Zr"], "nearest_dopant_A": 2.1}]}, "non-polar orthorhombic (Pbcn)": {"search": "PET-MAD relaxed 2 starts, of which 0 kept this phase, and r²SCAN+rVV10 refined 1.", "not_found": "In r²SCAN+rVV10 it relaxed to a structure nearer to the polar phase. It ended 0.09 Å rms from the pure polar phase, with 0 atoms over 0.7 Å from its sites, and 5% of the way to the antipolar phase. That end lies at +2.6 meV per formula unit from the polar phase."}, "best-oriented polar": {"search": "PET-MAD relaxed 18 starts, of which 18 kept this phase, and r²SCAN+rVV10 refined 2.", "r²SCAN+rVV10": {"a_b_c_A": [5.243, 5.038, 5.076], "volume_per_cation_site_A3": 33.52, "by_element": {"Zn": {"coordination": 5.0, "bond_A": 2.086, "bader_charge_e": 1.37}, "Hf": {"coordination": 6.7, "bond_A": 2.127, "bader_charge_e": 2.73}, "Zr": {"coordination": 6.7, "bond_A": 2.143, "bader_charge_e": 2.69}, "O": {"coordination": 3.4, "bond_A": 2.133, "bader_charge_e": -1.35}}, "mean_stress_in_the_plane_GPa": 0.0}, "r²SCAN": {"a_b_c_A": [5.26, 5.049, 5.09]}, "PBEsol": {"a_b_c_A": [5.236, 5.033, 5.069]}, "LDA": {"a_b_c_A": [5.19, 4.995, 5.027]}, "gap_eV": {"r²SCAN+rVV10": 3.95, "r²SCAN": 4.02, "PBEsol": 3.55, "LDA": 3.52, "HSE06": 5.14}, "last_filled_and_first_empty_levels'_shifts_from_the_polar_phase_eV": {"HSE06": [0.0, 0.0]}}}, "r²SCAN+rVV10_structure_of_the_polar_phase": {"cell_A": [[10.486, 0.0, 0.0], [0.0, 10.076, 0.0], [-0.002, 0.009, 10.152]], "fractional_positions": {"Zn": "0.0323 0.0218 0.0198", "Hf": "0.0169 0.0093 0.4963; 0.9839 0.2384 0.7500; 0.0169 0.5047 0.4973; 0.9844 0.7423 0.2522; 0.2663 0.2405 0.5001; 0.2674 0.7424 0.4999; 0.4839 0.2417 0.2505; 0.4837 0.2397 0.7482; 0.5108 0.5056 0.0014; 0.5165 0.5080 0.5017; 0.4818 0.7406 0.2511; 0.7365 0.0114 0.7472; 0.7686 0.2389 0.9967; 0.7675 0.2404 0.4981; 0.7479 0.7373 0.0114", "Zr": "0.9866 0.2394 0.2459; 0.0136 0.5125 0.0006; 0.9897 0.7366 0.7342; 0.2340 0.0084 0.2512; 0.2273 0.0103 0.7533; 0.2646 0.2419 0.9980; 0.2342 0.5096 0.2485; 0.2343 0.5060 0.7505; 0.2616 0.7462 0.9980; 0.5166 0.0104 0.9989; 0.5167 0.0103 0.4984; 0.4828 0.7426 0.7495; 0.7388 0.0108 0.2439; 0.7350 0.5031 0.2527; 0.7348 0.5064 0.7541; 0.7639 0.7425 0.5005", "O": "0.1402 0.1512 0.1317; 0.1177 0.1467 0.3780; 0.1318 0.1442 0.6243; 0.1209 0.1564 0.8735; 0.0648 0.4139 0.1796; 0.1834 0.4094 0.4302; 0.0660 0.4095 0.6783; 0.1843 0.4164 0.9346; 0.1303 0.6500 0.1248; 0.1170 0.6453 0.3756; 0.1345 0.6431 0.6216; 0.1110 0.6463 0.8721; 0.0674 0.9114 0.1970; 0.1865 0.9122 0.4364; 0.0632 0.9109 0.6763; 0.1613 0.9054 0.9276; 0.3876 0.1068 0.1247; 0.3678 0.1080 0.3752; 0.3831 0.1063 0.6245; 0.3667 0.1043 0.8747; 0.3189 0.3423 0.1809; 0.4336 0.3407 0.4314; 0.3166 0.3391 0.6797; 0.4334 0.3405 0.9259; 0.3820 0.6067 0.1251; 0.3668 0.6064 0.3757; 0.3841 0.6060 0.6244; 0.3628 0.6077 0.8760; 0.3189 0.8416 0.1782; 0.4336 0.8409 0.4286; 0.3135 0.8394 0.6817; 0.4304 0.8440 0.9285; 0.6353 0.1452 0.1231; 0.6188 0.1457 0.3727; 0.6336 0.1466 0.6236; 0.6157 0.1445 0.8735; 0.5656 0.4084 0.1799; 0.6822 0.4090 0.4318; 0.5668 0.4107 0.6825; 0.6840 0.4136 0.9339; 0.6276 0.6405 0.1305; 0.6146 0.6444 0.3778; 0.6353 0.6430 0.6291; 0.6093 0.6434 0.8808; 0.5724 0.9037 0.1742; 0.6850 0.9104 0.4266; 0.5678 0.9104 0.6789; 0.6950 0.9091 0.9275; 0.8864 0.1073 0.1173; 0.8687 0.1051 0.3715; 0.8836 0.1056 0.6196; 0.8616 0.1138 0.8659; 0.8171 0.3383 0.1771; 0.9312 0.3408 0.4269; 0.8154 0.3410 0.6762; 0.9280 0.3523 0.9206; 0.8782 0.6059 0.1253; 0.8663 0.6061 0.3762; 0.8852 0.6016 0.6248; 0.8656 0.6425 0.8786; 0.8224 0.8417 0.1706; 0.9339 0.8385 0.4324; 0.8202 0.8417 0.6825"}}, "notes_on_the_results": {"doubts": ["Of the Hf and Zr that could have eight bonds in the tetragonal cell, fewer keep them in r²SCAN (63%) than in r²SCAN+rVV10 (92%). So that cell has distorted there, and part of the difference between the functionals is one of structure."]}, "run_times": ["one phase's search with PET-MAD, and its r²SCAN+rVV10 relaxations in our DFT code, 10 runs (95 atoms): 557 to 2,485 s each on 4 vCPUs (AMD EPYC).", "tighter r²SCAN+rVV10 relaxations of the phases in our DFT code, 6 runs (95 atoms): 58 to 311 s each on 8 vCPUs (AMD EPYC 9755, Intel Xeon).", "one phase's r²SCAN+rVV10 relaxations in our DFT code as a clamped film, with starts and steps from PET-MAD, 6 runs (95 atoms): 172 to 354 s each on 8 vCPUs (AMD EPYC, AMD EPYC 9755).", "r²SCAN+rVV10 single points in our DFT code, with a search for lower electronic states and Bader charges (95 atoms): 1,716 s on 8 vCPUs (AMD EPYC 9755).", "the phases, bands and saddle relaxed again in r²SCAN, in our DFT code, with steps from PET-MAD (95 atoms): 5,205 s on 8 vCPUs (AMD EPYC 9755).", "tighter r²SCAN relaxations of the phases in our DFT code (95 atoms): 579 s on 8 vCPUs (AMD EPYC 9755).", "r²SCAN single points in our DFT code, with a search for lower electronic states (95 atoms): 1,038 s on 8 vCPUs (AMD EPYC 9755).", "the phases, bands and saddle relaxed again in PBEsol, in our DFT code, with steps from PET-MAD (95 atoms): 2,526 s on 8 vCPUs (AMD EPYC 9755).", "tighter PBEsol relaxations of the phases in our DFT code (95 atoms): 281 s on 8 vCPUs (AMD EPYC 9755).", "PBEsol single points in our DFT code, with a search for lower electronic states (95 atoms): 260 s on 8 vCPUs (AMD EPYC 9755).", "the phases, bands and saddle relaxed again in LDA, in our DFT code, with steps from PET-MAD (95 atoms): 1,820 s on 8 vCPUs (AMD EPYC 9755).", "tighter LDA relaxations of the phases in our DFT code (95 atoms): 228 s on 8 vCPUs (AMD EPYC 9755).", "LDA single points in our DFT code, with a search for lower electronic states (95 atoms): 250 s on 8 vCPUs (AMD EPYC 9755).", "HSE06 single points in our DFT code, with a search for lower electronic states (95 atoms): 74 s on one H100."]}